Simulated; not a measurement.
{"formula": "Co2V3W(PO4)6", "space_group": "P1", "property": "effective masses", "method": {"name": "r²SCAN+U without spin–orbit coupling or phonons, as the bare bands' conductivity masses, averaged over each edge's carriers at 300 K", "program": "The DFT code and BoltzTraP2 26.3.1"}, "notes": ["A carrier's mass is the harmonic mean over directions.", "The distance to the next band is the least at one k-point, among the states within 0.1 eV of the edge.", "A density-of-states mass is that of one band with both spins which would hold as many carriers.", "Spin–orbit coupling on its heavy atoms can change the masses markedly.", "The moments are held in their order, which a real crystal may have lost at 300 K. Another order, even of nearly the same energy, can halve or double a heavy mass.", "Values are capped at 50 mₑ. A heavier mass is only rough, and the interpolation's noise can make it far too light.", "These masses can depend strongly on the U, and with the same U two codes differed by a quarter in one of our tests. Real carriers in such a crystal may hop as small polarons, which are left out.", "Coordinates of k are in the reciprocal axes of the conventional cell.", "The remaining notes are on the crystal's structure and ground state.", "The gap in r²SCAN+U may be too narrow, but a U on Mo or W can also open a gap in a crystal that is really a metal.", "The magnetic orders were compared without spin–orbit coupling, which is strong on W, and can change which is lowest.", "r²SCAN+U can choose the wrong magnetic order, or give one to a crystal that really has none.", "With a U, an order of the d orbitals can distort a crystal far more than it really does."], "caution": "Some of these results are doubtful; see the notes after them.", "structure": {"cell": {"a": 8.423, "b": 8.502, "c": 8.523, "alpha": 60.55, "beta": 61.02, "gamma": 61}, "sites": [["Co", "1a", 0, 0, 0], ["Co", "1a", 0.4985, 0.5002, 0.4971], ["V", "1a", 0.1411, 0.1407, 0.1368], ["V", "1a", 0.3537, 0.359, 0.3565], ["V", "1a", 0.6406, 0.6386, 0.6378], ["W", "1a", 0.8532, 0.8562, 0.8533], ["P", "1a", 0.0434, 0.4521, 0.7448], ["P", "1a", 0.2515, 0.9564, 0.5345], ["P", "1a", 0.4482, 0.7448, 0.0422], ["P", "1a", 0.5366, 0.2522, 0.9538], ["P", "1a", 0.7443, 0.0448, 0.4484], ["P", "1a", 0.9532, 0.5371, 0.2493], ["O", "1a", 0.0533, 0.2588, 0.9077], ["O", "1a", 0.0858, 0.9337, 0.7355], ["O", "1a", 0.1099, 0.5082, 0.3096], ["O", "1a", 0.1811, 0.996, 0.3826], ["O", "1a", 0.2402, 0.4455, 0.5907], ["O", "1a", 0.2537, 0.9053, 0.0557], ["O", "1a", 0.3061, 0.1148, 0.5076], ["O", "1a", 0.3867, 0.1781, 0.99], ["O", "1a", 0.4078, 0.7592, 0.5563], ["O", "1a", 0.4426, 0.5883, 0.2385], ["O", "1a", 0.4997, 0.6782, 0.8862], ["O", "1a", 0.5057, 0.3054, 0.1122], ["O", "1a", 0.556, 0.4094, 0.7559], ["O", "1a", 0.5872, 0.2396, 0.4417], ["O", "1a", 0.6089, 0.8188, 0.9993], ["O", "1a", 0.6787, 0.8866, 0.4966], ["O", "1a", 0.7401, 0.0879, 0.9309], ["O", "1a", 0.7541, 0.5588, 0.4031], ["O", "1a", 0.8165, 0.0006, 0.6092], ["O", "1a", 0.8878, 0.4991, 0.6745], ["O", "1a", 0.907, 0.0582, 0.2566], ["O", "1a", 0.9348, 0.74, 0.0834], ["O", "1a", 0.9954, 0.3876, 0.177], ["O", "1a", 0.9965, 0.6125, 0.8167]], "relaxed_in": "r²SCAN+U (U = 2.3 eV on Co, 1 eV on V and 3 eV on W)", "starting_structure": "a calculated one from the Materials Project"}, "values": {"electron_mass_mₑ": "over 50", "electron_masses_by_direction_mₑ": {"at 7° from b": 29, "at 3° from [10−1]": "over 50", "at 6° from [1−11]": "over 50"}, "electron_density_of_states_mass_mₑ": 13, "effective_density_of_conduction_states_at_300_K_per_cm3": 1.2e+21, "conduction_bottom_at": "Γ", "distance_to_the_next_conduction_band_of_its_spin_eV": 0.01, "distance_to_the_conduction_bottom_of_the_other_spin_eV": 0.21, "hole_mass_mₑ": 20, "hole_masses_by_direction_mₑ": {"at 3° from c": 9.5, "at 25° from [11−1]": 30, "at 11° from the normal to the ac plane": "over 50"}, "hole_density_of_states_mass_mₑ": 8.4, "effective_density_of_valence_states_at_300_K_per_cm3": 6.1e+20, "valence_top_at": "zone-boundary point k = (0.5, 0, 0.5)", "distance_to_the_next_valence_band_of_its_spin_eV": 0.14, "distance_to_the_valence_top_of_the_other_spin_eV": 0.06}, "ground_state": {"method": "r²SCAN+U", "program": "dft", "energy_above_hull_meV_per_atom": 28, "magnetic_order": "ferrimagnetic", "kind_of_order_is_decided_in_this_method": false}, "notes_on_the_results": {"notes": ["Electrons, whose edge lies at Γ: 29.0 mₑ at 7° from b, 79 at 3° from [10−1] and 150 at 6° from [1−11], with a harmonic mean of 56. Their density-of-states mass, that of one band with both spins which would hold as many carriers as all their valleys do, is 13.3 mₑ. At the edge's own wavevector, the next band of its spin lies 0.03 eV higher. Among the states within 0.1 eV of the edge, that vertical distance falls to about 0.01 eV. The other spin's edge lies about 0.21 eV higher.", "Holes, whose edge lies at the zone-boundary point k = (0.5, 0, 0.5): 9.50 mₑ at 3° from c, 29.6 at 25° from [11−1] and 78 at 11° from the normal to the ac plane, with a harmonic mean of 19.8. Their density-of-states mass, that of one band with both spins which would hold as many carriers as all their valleys do, is 8.41 mₑ. At the edge's own wavevector, the next band of its spin lies 0.23 eV lower. Among the states within 0.1 eV of the edge, that vertical distance falls to about 0.14 eV. The other spin's edge lies about 0.06 eV lower.", "HSE06 puts the valence top at zone-boundary point k = (0, 0, 0.5), so the holes' masses may differ from these.", "The remaining notes are on the crystal's structure and ground state.", "The crystal's relaxation began in space group R3 with 36 atoms in the primitive cell, and didn't keep that symmetry.", "The magnetic order is undecided, since the lowest states are too close to rank with confidence.", "The ground state's band edges weren't searched for again with spin–orbit coupling, so its gap with that may be too wide."], "on_the_method": {"known_error": "We have no test on magnets or on bands as narrow as its electrons' and holes', whose masses depend strongly on the functional and the U, and whose real carriers often hop as small polarons."}}, "run_times": {"this_property": ["r²SCAN+U single point with band energies, 5 runs (36 atoms, 144 k-points, spin-polarised): from 1.8 min (bands at 63 k-points) to 7.5 min (bands at 320 k-points) on 16 vCPUs, summing to 23 min.", "BoltzTraP2, band interpolation and Boltzmann transport (36 atoms, 13 bands, 319 irreducible k-points): 6 s on 4 vCPUs (Intel Xeon).", "Together these used 6.1 vCPU-hours."]}}